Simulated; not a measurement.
{"title": "Electromigration barriers: the Al vacancy on Al3Y(0001)", "crystal": {"formula": "Al3Y", "structure": "D019", "space group": "P6_3/mmc (194)", "r²SCAN conventional cell's edges in Å, and its angles": [6.299, 6.299, 4.569, 90.0, 90.0, 120.0]}, "face": "An ideal cut, bare and relaxed, with no search for a reconstruction or segregation. It has Al and Y outermost.", "method": "Plane-wave PAW DFT, in a periodic slab of 60 atoms, 9.1 Å thick, with its lowest layers held, about 15 Å of vacuum and a dipole correction, at the perfect crystal's lattice at 0 K, with no spin–orbit coupling or zero-point energy. The learned potential PET-MAD proposed the starting structures, and gives none of the values. Structures and vibrations are r²SCAN's, without spin, with 0.25 eV of Gaussian smearing and k-points about 0.19 Å⁻¹ apart. Energies are single points on an interpolated mesh that is twice as fine, extrapolated from 0.15 eV of smearing to none, each with a search for lower electronic and magnetic states at 0.33 Å⁻¹. PBEsol and RPBE take those structures, scaled to their own volumes of the crystal. The smooth cutoff's middle is 360 eV in r²SCAN and 360 eV in the others.", "lab_check": "This method missed its lab check. The main method differed from 11 measured barriers of a metal's own adatom, on faces of Al, Cu, Ir, Rh and W, by 22% on average (9 too high), and gave no value for 1 more. Our limit for passing is 20%. Vacancies, formation energies and compounds' faces are unchecked.", "our_tests": "In r²SCAN, on pure metals, larger slabs moved 47 defects' easiest barriers on average by 5% of their mean size (0.29 eV at most, and 8 by over 10%), their formation energies by 10% (0.22 eV, and 22), and 39 activation energies by 4% (0.28 eV, and 7). Denser k-points moved barriers and activation energies by under 1% on average, and δD's prefactor by up to twofold. Compounds' faces weren't tested so. A search can miss a lower form or route. ", "about": "As this defect travels it carries 1 Al atom the other way. A migration barrier is the highest saddle of the lowest route found on which the defect advances without end, over the lowest form that has the same atoms, which needn't lie on that route. How much it carries depends on its number too, so the activation energy adds its formation energy, with atoms taken from or given to the bulk. That is an effective energy at 300 °C, with the chemical potentials that the bulk's single defects set at the exact composition. δD is its number per area in equilibrium, with its vibrations' entropy, times its diffusion coefficient and an atom's volume, on a terrace with no steps or thermal expansion. Neither δD nor the activation energy is given where it forms for under 0.15 eV in this slab, since a face with so cheap a defect wouldn't stay as it was cut. Rates are from classical harmonic transition-state theory, with the forms in equilibrium with each other, and are poor for barriers under about 0.15 eV. All methods use r²SCAN's vibrations of all the free atoms, in which any mode under 0.6 THz counts as that, but for a saddle's unstable one. Diffusion is that of a walk on the listed hops. A hop with no prefactor of its own takes that of r²SCAN's limiting one, and a form with no vibrations of its own takes the entropy of r²SCAN's lowest. The walk's count of parallel paths can be threefold off. The temperatures stand for a working chip, an accelerated test and the hottest step in making its wiring, at zero pressure. The current's force isn't calculated here. Lengths are in Å, volumes in Å³, charges in e and moments in μB. Directions have three indices. Bader charges are rough, and are left out where the program found their basins unstable.", "search": {"about": "The potential tried hops of near atoms of either element into an empty site, and of two in a chain where one alone fell back. The defect had to stay within about 5 Å across, with at most three further misplaced atoms or empty sites, and no deeper than 1.6 Å. That width left out its displaced neighbours. A second search, from another seed, went on from the first. It sought no saddle over 7 eV. r²SCAN screened the likely hops by single points, and refined the lowest routes by climbing-image elastic bands.", "on the potential": {"forms": 6, "elastic bands": 28}, "in r²SCAN": {"single points": 7, "relaxations": 4, "elastic bands": 3}}, "supercell": [[0.0, -10.9106, 0.0], [9.4488, 5.4553, 0.0], [0.0, 0.0, 24.0]], "top layers of the clean face, in r²SCAN": {"Al": {"mean Bader charge": -0.41}, "Y": {"mean Bader charge": 1.42}}, "forms, with energies over each method's lowest": [{"form": 1, "energy, eV": {"r²SCAN": 0.0, "PBEsol": 0.0, "RPBE": 0.0}, "in r²SCAN": {"parts": [{"part": "Al vacancy", "site's depth under the top": 0.0, "neighbours": {"Al": "1 at 1.61, 2 at 2.89, 1 at 3.58, 1 at 3.60, 1 at 3.66", "Y": "1 at 2.94, 1 at 3.05, 1 at 3.10"}, "neighbours in the perfect cell": {"Al": "2 at 2.81, 2 at 2.82, 2 at 3.48", "Y": "1 at 3.07, 2 at 3.16"}}], "other atoms far off any site, with that distance": [["Al", 1.61], ["Al", 1.03]], "structure": {"elements, in order": "Al18Y6Al26Y9", "positions": [[1.3688, 0.7903, 6.5], [4.9304, 0.7903, 6.5], [3.1496, -7.0358, 6.5], [8.0801, 4.665, 8.7844], [4.5184, -6.2455, 8.7844], [6.2992, 1.5805, 8.7844], [4.5184, -4.665, 6.5], [8.08, -4.665, 6.5], [6.2992, -1.5805, 6.5], [1.7808, -6.2455, 8.7844], [7.668, -0.7903, 8.7844], [0.0, -9.3301, 8.7844], [7.668, 0.7903, 6.5], [1.7808, -4.665, 6.5], [0.0, -1.5805, 6.5], [4.9305, -0.7903, 8.7844], [1.3688, -0.7903, 8.7844], [3.1496, -3.8748, 8.7844], [6.2992, 3.6369, 6.5], [3.1496, 1.8184, 8.7844], [0.0, -7.2737, 6.5], [6.2992, -3.6369, 8.7844], [3.1496, -1.8184, 6.5], [0.0, -3.6369, 8.7844], [1.408, 0.8177, 11.0514], [4.8791, 0.8121, 11.089], [3.1666, -7.073, 11.0868], [8.0805, 4.6373, 13.2533], [4.5464, -6.2281, 13.3539], [6.3113, 1.6213, 13.3531], [5.0079, 0.8741, 15.632], [3.1277, -6.9519, 15.6381], [4.5699, -4.6433, 11.0888], [8.0409, -4.6374, 11.0516], [6.2823, -1.6177, 11.0867], [1.7758, -6.225, 13.3421], [7.6731, -0.7694, 13.3417], [0.0, -9.3253, 13.2336], [4.4406, -4.5826, 15.631], [9.4485, -5.3683, 15.3903], [6.3214, -1.4955, 15.6374], [7.6277, 0.78, 11.0542], [1.8211, -4.6755, 11.0542], [0.0, -1.57, 11.024], [4.9026, -0.7722, 13.3542], [1.3686, -0.8181, 13.2536], [3.1374, -3.8345, 13.3526], [7.7896, 0.8768, 15.694], [1.659, -4.5793, 15.694], [0.0007, -2.5236, 16.1377], [6.2978, 3.6317, 11.0425], [3.1113, 1.8248, 13.4552], [6.3921, 3.7096, 15.5576], [0.0, -7.25, 11.0451], [6.3372, -3.6302, 13.4554], [-0.0003, -7.3338, 15.5113], [3.1512, -1.8237, 11.0425], [0.0001, -3.6622, 13.1939], [3.0577, -1.7471, 15.5573]]}}}, {"form": 2, "energy, eV": {"PBEsol": 0.39, "RPBE": 0.31}, "in r²SCAN": {"parts": [{"part": "Al vacancy", "site's depth under the top": 0.0}, {"part": "Al vacancy", "site's depth under the top": 0.0}, {"part": "Al adatom", "height over the top": 0.9, "straight beneath": "Y, 3.2 down", "neighbours": {"Al": "1 at 2.59, 2 at 2.67", "Y": "1 at 3.22"}}], "the parts' distances from each other": [3.48, 4.45, 4.78], "other atoms far off any site, with that distance": [["Al", 0.83]]}}], "hops, with energies likewise": [{"hop": 1, "from form": 1, "to form": 1, "moves": ["Al goes 2.59 Å", "Al goes 2.59 Å"], "saddle, eV": {"r²SCAN": 0.3, "PBEsol": 0.1, "RPBE": 0.18}}, {"hop": 2, "from form": 1, "to form": 1, "moves": ["Al goes 3.7 Å, from Al's site to Al's site", "Al goes 1.48 Å, from Al's site to off the sites", "Al goes 1.54 Å, from off the sites to Al's site"], "saddle, eV": {"r²SCAN": 0.84, "PBEsol": 0.87, "RPBE": 0.76}, "r²SCAN Vineyard prefactor from form 1, THz": 10.0, "note": "To within 0.15 Å, its saddle is also that of hop 3, and they share its rate in the diffusion."}, {"hop": 3, "from form": 1, "to form": 2, "moves": ["Al goes 2.42 Å, from Al's site to off the sites", "Al goes 2.39 Å, from Al's site to Al's site"], "saddle, eV": {"r²SCAN": 0.84, "PBEsol": 0.87, "RPBE": 0.76}, "note": "To within 0.15 Å, its saddle is also that of hop 2, and they share its rate in the diffusion."}], "directions": {"in any direction": {"the hops in one period of r²SCAN's route, each in some orientation and sense": [2, 2], "limiting hop": {"r²SCAN": 2, "PBEsol": 2, "RPBE": 2}, "migration barrier, eV": {"r²SCAN": 0.84, "PBEsol": 0.87, "RPBE": 0.76, "spread": "0.11 eV, or 14% of their mean size"}, "activation energy, with its formation, eV": {"r²SCAN": 1.2, "PBEsol": 1.43, "RPBE": 1.18, "spread": "0.25 eV, or 20% of their mean size"}, "rates": {"r²SCAN unstable mode, i THz": 1.4, "r²SCAN Vineyard prefactor from form 1, in the fixed cell, THz": 10.0, "log10 of the passages over one such saddle each way, per second, over the number of defects in the lowest form": {"100 °C": {"r²SCAN": 1.7, "PBEsol": 1.3, "RPBE": 2.8, "spread": 1.5}, "300 °C": {"r²SCAN": 5.7, "PBEsol": 5.4, "RPBE": 6.4, "spread": 1.0}, "400 °C": {"r²SCAN": 6.8, "PBEsol": 6.5, "RPBE": 7.4, "spread": 0.9}}}, "log10 of the defect's own diffusion coefficient at 300 °C, in cm²/s": {"r²SCAN": -8.7, "PBEsol": -9.0, "RPBE": -8.0}, "log10 of δD, in cm³/s": {"100 °C": {"r²SCAN": -25.5, "PBEsol": -28.6, "RPBE": -25.2, "spread": 3.4}, "300 °C": {"r²SCAN": -19.8, "PBEsol": -21.8, "RPBE": -19.6, "spread": 2.2}, "400 °C": {"r²SCAN": -18.3, "PBEsol": -20.0, "RPBE": -18.1, "spread": 1.9}}, "limiting saddle, in r²SCAN": {"moving atoms": [{"element": "Al", "off the straight line": 0.94, "neighbours": {"Al": "2 at 2.62", "Y": "1 at 3.08, 2 at 3.32"}, "Bader charge": -0.67}, {"element": "Al", "neighbours": {"Al": "3 at 2.62, 1 at 2.76, 1 at 2.91", "Y": "1 at 3.25"}, "Bader charge": -0.09}, {"element": "Al", "off the straight line": 0.07, "neighbours": {"Al": "1 at 2.60, 2 at 2.66, 1 at 3.01", "Y": "1 at 3.25"}, "Bader charge": -0.31}], "structure": {"elements, in order": "Al18Y6Al26Y9", "positions": [[1.3688, 0.7903, 6.5], [4.9304, 0.7903, 6.5], [3.1496, -7.0358, 6.5], [8.0801, 4.665, 8.7844], [4.5184, -6.2455, 8.7844], [6.2992, 1.5805, 8.7844], [4.5184, -4.665, 6.5], [8.08, -4.665, 6.5], [6.2992, -1.5805, 6.5], [1.7808, -6.2455, 8.7844], [7.668, -0.7903, 8.7844], [0.0, -9.3301, 8.7844], [7.668, 0.7903, 6.5], [1.7808, -4.665, 6.5], [0.0, -1.5805, 6.5], [4.9305, -0.7903, 8.7844], [1.3688, -0.7903, 8.7844], [3.1496, -3.8748, 8.7844], [6.2992, 3.6369, 6.5], [3.1496, 1.8184, 8.7844], [0.0, -7.2737, 6.5], [6.2992, -3.6369, 8.7844], [3.1496, -1.8184, 6.5], [0.0, -3.6369, 8.7844], [1.368, 0.7981, 11.0406], [4.8954, 0.7718, 11.0604], [3.1944, -7.0579, 11.0871], [8.0002, 4.5591, 13.3032], [4.5837, -6.2614, 13.389], [6.324, 1.586, 13.3023], [3.8268, 1.4614, 16.3238], [3.1536, -7.0031, 15.6755], [4.6218, -4.64, 11.1083], [7.9844, -4.632, 11.0745], [6.2957, -1.6532, 11.0964], [1.8283, -6.2475, 13.343], [7.6798, -0.7388, 13.3974], [-0.0136, -9.3326, 13.2105], [4.4272, -4.6583, 15.6851], [8.8783, -5.0609, 15.4606], [5.8899, 0.055, 15.5516], [7.6234, 0.7362, 11.0325], [1.8781, -4.6944, 11.0232], [-0.0246, -1.5431, 11.0479], [4.915, -0.8101, 13.2706], [1.2678, -0.8133, 13.4116], [3.1922, -3.8618, 13.3561], [8.3354, 0.9621, 15.8121], [1.6341, -4.5843, 15.6884], [0.0926, -2.163, 15.7197], [6.292, 3.6019, 11.0312], [3.1091, 1.7875, 13.3469], [6.3404, 3.516, 15.6347], [0.0171, -7.2488, 11.053], [6.3528, -3.6146, 13.5687], [0.0507, -7.3219, 15.493], [3.1214, -1.8247, 11.0713], [0.0541, -3.6971, 13.0858], [3.1629, -1.7097, 15.5702]]}}}}, "for reference, copper's vacancy on (111), calculated alike": {"migration barrier, eV": {"r²SCAN": 0.74, "PBEsol": 0.75, "RPBE": 0.63}, "activation energy, with its formation, eV": {"r²SCAN": 1.61, "PBEsol": 1.68, "RPBE": 1.35}}, "doubts": ["Some of these results are doubtful; see the notes after them."], "notes_on_the_results": {"doubts": ["In r²SCAN the Al adatom on (0001) forms for under 0.15 eV, so in equilibrium this face wouldn't stay as it was cut."]}, "run_times": ["r²SCAN relaxation of the crystal, and its stresses in each functional, in the DFT code (8 atoms): 59 s on 16 vCPUs (AMD EPYC).", "r²SCAN relaxation of the clean face in the DFT code (20 atoms): 19 s on 16 vCPUs (Intel Xeon).", "r²SCAN relaxation, 4 runs (59 to 60 atoms): 14 to 93 s each on 16 vCPUs (AMD EPYC, Intel Xeon).", "r²SCAN single point, with a search for lower electronic states, in the DFT code (60 atoms): 270 s on 16 vCPUs (Intel Xeon).", "PBEsol single point, with a search for lower electronic states, in the DFT code (60 atoms): 79 s on 16 vCPUs (Intel Xeon).", "RPBE single point, with a search for lower electronic states, in the DFT code (60 atoms): 33 s on 16 vCPUs (AMD EPYC 9R45).", "r²SCAN vibrations in the DFT code (60 atoms): 199 s on 16 vCPUs (AMD EPYC).", "search for forms and paths on a learned potential, 2 runs (59 atoms): 144 to 175 s each on 16 vCPUs (AMD EPYC, Intel Xeon).", "r²SCAN single points on proposed structures in the DFT code, 2 runs (59 atoms): 14 to 176 s each on 16 vCPUs (AMD EPYC, Intel Xeon).", "r²SCAN climbing-image elastic band in the DFT code, 3 runs (59 atoms): 222 to 325 s each on 16 vCPUs (AMD EPYC, Intel Xeon).", "r²SCAN relaxation (59 atoms): 13 s on one H100.", "r²SCAN single point, with a search for lower electronic states, in the DFT code, 5 runs (59 atoms): 15 to 20 s each on one H100.", "PBEsol single point, with a search for lower electronic states, in the DFT code, 5 runs (59 atoms): 12 to 22 s each on one H100.", "RPBE single point, with a search for lower electronic states, in the DFT code, 5 runs (59 atoms): 12 to 21 s each on one H100.", "r²SCAN vibrations, for some of the atoms, in the DFT code, 5 runs (59 atoms): 36 to 48 s each on one H100.", "r²SCAN single points on proposed structures in the DFT code (59 atoms): 17 s on one H100."]}